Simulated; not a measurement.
{"pair": "F–Si", "atomic_numbers": [9, 14], "series": ["Short-range repulsion between F and another atom", "Short-range repulsion between Si and another atom"], "about": "The energy of two neutral atoms as they're pushed together, over that of the separate atoms in the same method. It sets how an ion scatters and slows in plasma etching, sputtering and implantation. Each value is that of the lowest electronic state found with the nuclei at rest. A real collision can be too fast to stay in that state, and can eject electrons, and in a solid the neighbours change the last few eV.", "method": "All-electron calculations in PySCF, spin-unrestricted, with scalar relativity (spin-free X2C), Gaussian nuclei, density fitting and no spin–orbit coupling. The basis is Dyall's uncontracted all-electron triple-zeta one, to which we added even-tempered diffuse functions, and d and f functions in its gaps. It has no counterpoise correction. Of the functionals, r²SCAN is the main one, and only ωB97M-V has a term for dispersion.", "search": "At each distance r²SCAN searched the spins and the numbers of filled σ, π, δ and φ orbitals, in the like double-zeta basis, with real orbitals and the symmetry C2v. It moved one electron at a time, tried the neighbouring distances' configurations and orbitals, and tried opposite spins on the two atoms. The other methods ranked up to twelve of its configurations within 2 eV of its lowest, in that basis. Its own lowest few and each of theirs were then run in the triple-zeta basis, where each method gives its lowest. They all start from r²SCAN's orbitals, so they can miss a state that it puts higher or lacks, as where Hartree–Fock would part the two spins further, or slide into another of the same symmetry. No solution's stability was tested, so one may be a saddle point, and too high. For each free atom, up to eight within 2 eV were run in every method. A d-block atom was also run from every high-spin filling of its s and d orbitals, and of their hybrids. Under about 100 eV, Hartree–Fock then made a like search of its own for the pair, and gives the lower of its two results. MP2 and CCSD(T) weren't run on that search's states.", "correlated_methods": "CCSD(T) is unrestricted MP2 in the triple-zeta basis, plus the difference between CCSD(T) and MP2 in the double-zeta one, without its highest empty orbitals. For the pair it's the lowest over the configurations that are lowest in r²SCAN, ωB97M-V or MP2. A run with an amplitude over 0.6 has broken down, and isn't counted, for the pair or for an atom. CCSD(T) also needs the same Hartree–Fock determinant in both bases. So under 100 eV it isn't given where a jump in the difference between their MP2 correlation energies suggests otherwise, as at about 0.2% of points. MP2 and CCSD(T) correlate all 23 electrons.", "formulas": "ZBL, Kr–C and Molière aren't calculations of this pair. They're the general screened Coulomb formulas that simulators of sputtering and implantation use, with the last two on Firsov's screening length, as in SDTrimSP's manual (Mutzke et al., report IPP 2019-02).", "numerical_checks": "A sample of 89 pairs was searched again, about twice as widely. Atoms with open d shells are the hardest to search, and there is one such atom in 39 of those pairs, and two in 14. Of the sample's 1845 distances, the second search was over 0.05 eV lower at 5 (at worst by 0.08 eV, for Mg–La at 2.2 Å, or 4% of its energy of 2.11 eV), and the first at 4 (at worst by 0.12 eV, for Br–Zr at 2 Å, or 7.1% of its energy of -1.67 eV). At 24 test geometries of 12 pairs, a much finer grid, exact integrals on the same density, and dropping fewer nearly dependent functions each moved r²SCAN's repulsion by at most 0.004 eV, and at most 0.7%.", "lab_check": "This sort of pair hasn't been checked against measurements, which we have only for pairs of noble gases. Pairs of noble gases missed our check against 26 curves of 14 pairs, which were fitted to the scattering of fast beams between 1954 and 1974, and mostly come from one review (Leonas, Sov. Phys. Usp. 15, 266 (1973)). At the middles of those curves, from 0.4 to 78 eV, r²SCAN's closest approach is off by a mean 5.4% (the mark was 5%, the signed mean is +3.7% and the worst 13%), CCSD(T)'s by 5.4% and the ZBL formula's by 9.7%. In its changes between pairs, of a mean 0.61 Å, r²SCAN is off by 21% (the mark was a third), with the right sign in 219 of the 222 over 0.1 Å.", "free_atoms_in_r²SCAN": {"F": {"spin": 1, "highest_filled_level_eV": -10.77}, "Si": {"spin": 2, "highest_filled_level_eV": -4.9}}, "energies_eV": [{"distance_Å": 0.1, "r²SCAN": 9480.8, "LDA": 9471.8, "PBE0": 9480.3, "ωB97M-V": 9483.1, "Hartree–Fock": 9488.7, "MP2": 9481.9, "CCSD(T)": 9482.9, "ZBL": 9091.1, "Kr–C": 9507.0, "Molière": 9072.2}, {"distance_Å": 0.125, "r²SCAN": 6659.6, "LDA": 6649.5, "PBE0": 6658.8, "ωB97M-V": 6661.2, "Hartree–Fock": 6666.7, "MP2": 6660.3, "CCSD(T)": 6661.2, "ZBL": 6342.5, "Kr–C": 6661.1, "Molière": 6369.3}, {"distance_Å": 0.15, "r²SCAN": 4926.5, "LDA": 4916.2, "PBE0": 4925.7, "ωB97M-V": 4927.8, "Hartree–Fock": 4934.9, "MP2": 4927.5, "CCSD(T)": 4928.7, "ZBL": 4643.7, "Kr–C": 4902.8, "Molière": 4694.8}, {"distance_Å": 0.2, "r²SCAN": 2962.7, "LDA": 2953.6, "PBE0": 2962.2, "ωB97M-V": 2964.1, "Hartree–Fock": 2971.4, "MP2": 2964.7, "CCSD(T)": 2965.5, "ZBL": 2732.4, "Kr–C": 2927.2, "Molière": 2812.3}, {"distance_Å": 0.25, "r²SCAN": 1894.9, "LDA": 1887.4, "PBE0": 1894.4, "ωB97M-V": 1896.0, "Hartree–Fock": 1901.8, "MP2": 1896.4, "CCSD(T)": 1897.1, "ZBL": 1742.7, "Kr–C": 1902.0, "Molière": 1840.8}, {"distance_Å": 0.3, "r²SCAN": 1255.6, "LDA": 1249.3, "PBE0": 1255.1, "ωB97M-V": 1256.3, "Hartree–Fock": 1260.5, "MP2": 1256.4, "CCSD(T)": 1256.9, "ZBL": 1172.6, "Kr–C": 1305.9, "Molière": 1280.7}, {"distance_Å": 0.35, "r²SCAN": 859.8, "LDA": 854.3, "PBE0": 859.2, "ωB97M-V": 860.2, "Hartree–Fock": 863.3, "MP2": 860.1, "CCSD(T)": 860.4, "ZBL": 820.4, "Kr–C": 931.9, "Molière": 931.7}, {"distance_Å": 0.4, "r²SCAN": 608.2, "LDA": 603.2, "PBE0": 607.6, "ωB97M-V": 608.5, "Hartree–Fock": 611.0, "MP2": 608.3, "CCSD(T)": 608.6, "ZBL": 591.7, "Kr–C": 684.5, "Molière": 700.9}, {"distance_Å": 0.45, "r²SCAN": 444.3, "LDA": 439.8, "PBE0": 443.7, "ωB97M-V": 444.5, "Hartree–Fock": 446.8, "MP2": 444.4, "CCSD(T)": 444.6, "ZBL": 437.3, "Kr–C": 514.1, "Molière": 540.9}, {"distance_Å": 0.5, "r²SCAN": 335.0, "LDA": 330.7, "PBE0": 334.4, "ωB97M-V": 335.1, "Hartree–Fock": 337.2, "MP2": 335.1, "CCSD(T)": 335.3, "ZBL": 329.9, "Kr–C": 393.2, "Molière": 425.8}, {"distance_Å": 0.6, "r²SCAN": 207.2, "LDA": 203.6, "PBE0": 206.7, "ωB97M-V": 207.3, "Hartree–Fock": 209.5, "MP2": 207.5, "CCSD(T)": 207.6, "ZBL": 197.1, "Kr–C": 240.2, "Molière": 275.5}, {"distance_Å": 0.7, "r²SCAN": 131.3, "LDA": 128.7, "PBE0": 131.1, "ωB97M-V": 131.7, "Hartree–Fock": 133.6, "MP2": 131.7, "CCSD(T)": 132.0, "ZBL": 123.9, "Kr–C": 153.6, "Molière": 185.6}, {"distance_Å": 0.8, "r²SCAN": 73.64, "LDA": 71.35, "PBE0": 73.41, "ωB97M-V": 73.58, "Hartree–Fock": 75.44, "MP2": 73.32, "CCSD(T)": 73.62, "ZBL": 80.89, "Kr–C": 101.8, "Molière": 128.4}, {"distance_Å": 0.9, "r²SCAN": 38.36, "LDA": 36.52, "PBE0": 38.24, "ωB97M-V": 38.32, "Hartree–Fock": 39.84, "MP2": 38.04, "CCSD(T)": 38.33, "ZBL": 54.38, "Kr–C": 69.38, "Molière": 90.53}, {"distance_Å": 1.0, "r²SCAN": 18.04, "LDA": 16.47, "PBE0": 18.01, "ωB97M-V": 18.02, "Hartree–Fock": 19.44, "MP2": 17.75, "CCSD(T)": 18.03, "ZBL": 37.42, "Kr–C": 48.41, "Molière": 64.72}, {"distance_Å": 1.1, "r²SCAN": 6.525, "LDA": 5.136, "PBE0": 6.548, "ωB97M-V": 6.503, "Hartree–Fock": 7.939, "MP2": 6.269, "CCSD(T)": 6.545, "ZBL": 26.25, "Kr–C": 34.43, "Molière": 46.78}, {"distance_Å": 1.2, "r²SCAN": 0.109, "LDA": -1.166, "PBE0": 0.164, "ωB97M-V": 0.078, "Hartree–Fock": 1.58, "MP2": -0.122, "CCSD(T)": 0.153, "ZBL": 18.71, "Kr–C": 24.87, "Molière": 34.11}, {"distance_Å": 1.3, "r²SCAN": -3.359, "LDA": -4.562, "PBE0": -3.284, "ωB97M-V": -3.403, "Hartree–Fock": -1.808, "MP2": -3.572, "CCSD(T)": -3.294, "ZBL": 13.53, "Kr–C": 18.2, "Molière": 25.05}, {"distance_Å": 1.4, "r²SCAN": -5.122, "LDA": -6.281, "PBE0": -5.034, "ωB97M-V": -5.18, "Hartree–Fock": -3.484, "MP2": -5.323, "CCSD(T)": -5.041, "ZBL": 9.907, "Kr–C": 13.46, "Molière": 18.51}], "closest_approach": {"about": "The turning point of a head-on collision with that energy in the centre-of-mass frame, by interpolating each method's energies.", "values": [{"energy_eV": 1, "distance_Å": {"r²SCAN": 1.182, "LDA": 1.158, "PBE0": 1.183, "ωB97M-V": 1.181, "Hartree–Fock": 1.213, "MP2": 1.177, "CCSD(T)": 1.183, "ZBL": 2.265, "Kr–C": 2.358, "Molière": 2.435}, "formulas'_errors_in_%_of_r²SCAN's_distance": {"ZBL": 91.6, "Kr–C": 99.6, "Molière": 106.0}, "of_the_methods_but_Hartree–Fock": {"spread_in_%_of_r²SCAN's_distance": 2.1, "against_ZBL": "all stop the atoms closer together"}}, {"energy_eV": 3, "distance_Å": {"r²SCAN": 1.147, "LDA": 1.128, "PBE0": 1.148, "ωB97M-V": 1.147, "Hartree–Fock": 1.172, "MP2": 1.144, "CCSD(T)": 1.148, "ZBL": 1.82, "Kr–C": 1.937, "Molière": 2.033}, "formulas'_errors_in_%_of_r²SCAN's_distance": {"ZBL": 58.7, "Kr–C": 68.8, "Molière": 77.2}, "of_the_methods_but_Hartree–Fock": {"spread_in_%_of_r²SCAN's_distance": 1.8, "against_ZBL": "all stop the atoms closer together"}}, {"energy_eV": 10, "distance_Å": {"r²SCAN": 1.063, "LDA": 1.05, "PBE0": 1.063, "ωB97M-V": 1.063, "Hartree–Fock": 1.077, "MP2": 1.061, "CCSD(T)": 1.063, "ZBL": 1.397, "Kr–C": 1.501, "Molière": 1.609}, "formulas'_errors_in_%_of_r²SCAN's_distance": {"ZBL": 31.4, "Kr–C": 41.2, "Molière": 51.3}, "of_the_methods_but_Hartree–Fock": {"spread_in_%_of_r²SCAN's_distance": 1.3, "against_ZBL": "all stop the atoms closer together"}}, {"energy_eV": 30, "distance_Å": {"r²SCAN": 0.935, "LDA": 0.927, "PBE0": 0.934, "ωB97M-V": 0.935, "Hartree–Fock": 0.941, "MP2": 0.933, "CCSD(T)": 0.935, "ZBL": 1.062, "Kr–C": 1.142, "Molière": 1.241}, "formulas'_errors_in_%_of_r²SCAN's_distance": {"ZBL": 13.6, "Kr–C": 22.2, "Molière": 32.8}, "of_the_methods_but_Hartree–Fock": {"spread_in_%_of_r²SCAN's_distance": 0.8, "against_ZBL": "all stop the atoms closer together"}}, {"energy_eV": 100, "distance_Å": {"r²SCAN": 0.749, "LDA": 0.745, "PBE0": 0.749, "ωB97M-V": 0.749, "Hartree–Fock": 0.753, "MP2": 0.749, "CCSD(T)": 0.75, "ZBL": 0.749, "Kr–C": 0.804, "Molière": 0.871}, "formulas'_errors_in_%_of_r²SCAN's_distance": {"ZBL": 0.0, "Kr–C": 7.4, "Molière": 16.3}, "of_the_methods_but_Hartree–Fock": {"spread_in_%_of_r²SCAN's_distance": 0.6, "against_ZBL": "they disagree on the sign"}}, {"energy_eV": 300, "distance_Å": {"r²SCAN": 0.522, "LDA": 0.519, "PBE0": 0.521, "ωB97M-V": 0.522, "Hartree–Fock": 0.523, "MP2": 0.522, "CCSD(T)": 0.522, "ZBL": 0.518, "Kr–C": 0.554, "Molière": 0.58}, "formulas'_errors_in_%_of_r²SCAN's_distance": {"ZBL": -0.7, "Kr–C": 6.2, "Molière": 11.1}, "of_the_methods_but_Hartree–Fock": {"spread_in_%_of_r²SCAN's_distance": 0.6, "against_ZBL": "all stop the atoms farther apart"}}, {"energy_eV": 1000, "distance_Å": {"r²SCAN": 0.3295, "LDA": 0.3288, "PBE0": 0.3294, "ωB97M-V": 0.3296, "Hartree–Fock": 0.3301, "MP2": 0.3296, "CCSD(T)": 0.3296, "ZBL": 0.3217, "Kr–C": 0.3391, "Molière": 0.3384}, "formulas'_errors_in_%_of_r²SCAN's_distance": {"ZBL": -2.4, "Kr–C": 2.9, "Molière": 2.7}, "of_the_methods_but_Hartree–Fock": {"spread_in_%_of_r²SCAN's_distance": 0.3, "against_ZBL": "all stop the atoms farther apart"}}, {"energy_eV": 3000, "distance_Å": {"r²SCAN": 0.1987, "LDA": 0.1983, "PBE0": 0.1987, "ωB97M-V": 0.1987, "Hartree–Fock": 0.199, "MP2": 0.1987, "CCSD(T)": 0.1988, "ZBL": 0.1905, "Kr–C": 0.1974, "Molière": 0.1931}, "formulas'_errors_in_%_of_r²SCAN's_distance": {"ZBL": -4.1, "Kr–C": -0.7, "Molière": -2.8}, "of_the_methods_but_Hartree–Fock": {"spread_in_%_of_r²SCAN's_distance": 0.2, "against_ZBL": "all stop the atoms farther apart"}}]}, "momentum_transfer_cross_section": {"about": "The classical scattering integral of 1 − cos θ over the impact area, at that energy in the centre-of-mass frame, by our own quadrature. A calculated curve counts only where it's positive, so the pair's attraction is left out. The nuclear stopping is the energy that the moving atom loses to one at rest, integrated over the impact area, and so is that area times half its loss in a head-on collision. It's for the elements' mean masses, and leaves out electronic stopping.", "values": [{"energy_eV": 100, "area_Å²": {"r²SCAN": 2.08, "LDA": 2.05, "PBE0": 2.07, "ωB97M-V": 2.08, "Hartree–Fock": 2.09, "MP2": 2.07, "CCSD(T)": 2.08, "ZBL": 2.22, "Kr–C": 2.57, "Molière": 3.04}, "formulas'_errors_in_%_of_r²SCAN's_area": {"ZBL": 7.0, "Kr–C": 23.7, "Molière": 46.6}, "nuclear_stopping": {"F on Si": {"energy_in_the_laboratory_eV": 168, "eV_Å²": {"r²SCAN": 167.0, "ZBL": 179.0}}, "Si on F": {"energy_in_the_laboratory_eV": 248, "eV_Å²": {"r²SCAN": 248.0, "ZBL": 265.0}}}}, {"energy_eV": 300, "area_Å²": {"r²SCAN": 1.17, "LDA": 1.15, "PBE0": 1.17, "ωB97M-V": 1.17, "Hartree–Fock": 1.18, "MP2": 1.17, "CCSD(T)": 1.17, "ZBL": 1.11, "Kr–C": 1.28, "Molière": 1.45}, "formulas'_errors_in_%_of_r²SCAN's_area": {"ZBL": -4.9, "Kr–C": 9.3, "Molière": 24.6}, "nuclear_stopping": {"F on Si": {"energy_in_the_laboratory_eV": 503, "eV_Å²": {"r²SCAN": 283.0, "ZBL": 269.0}}, "Si on F": {"energy_in_the_laboratory_eV": 743, "eV_Å²": {"r²SCAN": 418.0, "ZBL": 397.0}}}}, {"energy_eV": 1000, "area_Å²": {"r²SCAN": 0.477, "LDA": 0.474, "PBE0": 0.477, "ωB97M-V": 0.478, "Hartree–Fock": 0.479, "MP2": 0.478, "CCSD(T)": 0.478, "ZBL": 0.459, "Kr–C": 0.518, "Molière": 0.54}, "formulas'_errors_in_%_of_r²SCAN's_area": {"ZBL": -3.9, "Kr–C": 8.5, "Molière": 13.1}, "nuclear_stopping": {"F on Si": {"energy_in_the_laboratory_eV": 1676, "eV_Å²": {"r²SCAN": 385.0, "ZBL": 370.0}}, "Si on F": {"energy_in_the_laboratory_eV": 2478, "eV_Å²": {"r²SCAN": 570.0, "ZBL": 547.0}}}}, {"energy_eV": 3000, "area_Å²": {"r²SCAN": 0.191, "LDA": 0.19, "PBE0": 0.191, "ωB97M-V": 0.191, "Hartree–Fock": 0.191, "MP2": 0.191, "CCSD(T)": 0.191, "ZBL": 0.177, "Kr–C": 0.194, "Molière": 0.19}, "formulas'_errors_in_%_of_r²SCAN's_area": {"ZBL": -7.2, "Kr–C": 1.6, "Molière": -0.6}, "nuclear_stopping": {"F on Si": {"energy_in_the_laboratory_eV": 5029, "eV_Å²": {"r²SCAN": 462.0, "ZBL": 429.0}}, "Si on F": {"energy_in_the_laboratory_eV": 7435, "eV_Å²": {"r²SCAN": 683.0, "ZBL": 634.0}}}}]}, "electronic_states": {"about": "In r²SCAN. The screening is the energy as a share of the bare nuclei's repulsion. The spin is the excess of electrons with one spin over those with the other, or 2S. Where S² is well over S(S + 1), the determinant mixes several spin states, and its spin needn't be the true ground state's. Other methods' spins are given where their lowest configuration's differs. A dipole is positive if the second atom's end is. The next configuration's energy is over the lowest's, and is given only where one that was run lies within 1 eV. It has to differ in its numbers of σ, π, δ or φ electrons, or of doubly filled orbitals.", "values": [{"distance_Å": 0.1, "screening": 0.523, "electrons": "13 σ, 10 π", "spin": 3, "S²": 3.75, "highest_filled_level_eV": -2.51, "dipole_D": 3.67, "next_configuration_eV": 0.92, "starts_tried": 12}, {"distance_Å": 0.125, "screening": 0.459, "electrons": "13 σ, 10 π", "spin": 3, "S²": 3.75, "highest_filled_level_eV": -2.63, "dipole_D": 3.38, "spin_in_other_methods": {"LDA": 1, "ωB97M-V": 1}, "next_configuration_eV": 0.06, "starts_tried": 15}, {"distance_Å": 0.15, "screening": 0.407, "electrons": "12 σ, 11 π", "spin": 1, "S²": 0.75, "highest_filled_level_eV": -1.8, "dipole_D": -1.91, "spin_in_other_methods": {"Hartree–Fock": 3}, "starts_tried": 11}, {"distance_Å": 0.2, "screening": 0.327, "electrons": "12 σ, 11 π", "spin": 1, "S²": 0.76, "highest_filled_level_eV": -5.16, "dipole_D": -2.3, "starts_tried": 5}, {"distance_Å": 0.25, "screening": 0.261, "electrons": "12 σ, 11 π", "spin": 1, "S²": 0.76, "highest_filled_level_eV": -6.36, "dipole_D": -2.87, "starts_tried": 5}, {"distance_Å": 0.3, "screening": 0.208, "electrons": "12 σ, 11 π", "spin": 1, "S²": 0.77, "highest_filled_level_eV": -6.01, "dipole_D": -3.45, "starts_tried": 6}, {"distance_Å": 0.35, "screening": 0.166, "electrons": "12 σ, 11 π", "spin": 1, "S²": 0.77, "highest_filled_level_eV": -5.54, "dipole_D": -3.73, "starts_tried": 5}, {"distance_Å": 0.4, "screening": 0.134, "electrons": "12 σ, 11 π", "spin": 1, "S²": 0.77, "highest_filled_level_eV": -5.12, "dipole_D": -3.82, "starts_tried": 8}, {"distance_Å": 0.45, "screening": 0.11, "electrons": "12 σ, 11 π", "spin": 1, "S²": 0.77, "highest_filled_level_eV": -4.76, "dipole_D": -3.84, "starts_tried": 8}, {"distance_Å": 0.5, "screening": 0.0923, "electrons": "12 σ, 11 π", "spin": 1, "S²": 0.76, "highest_filled_level_eV": -4.46, "dipole_D": -3.83, "starts_tried": 9}, {"distance_Å": 0.6, "screening": 0.0685, "electrons": "12 σ, 11 π", "spin": 1, "S²": 0.76, "highest_filled_level_eV": -3.95, "dipole_D": -3.81, "starts_tried": 10}, {"distance_Å": 0.7, "screening": 0.0506, "electrons": "13 σ, 10 π", "spin": 3, "S²": 3.75, "highest_filled_level_eV": -4.3, "dipole_D": -2.84, "next_configuration_eV": 0.7, "starts_tried": 12}, {"distance_Å": 0.8, "screening": 0.0325, "electrons": "14 σ, 9 π", "spin": 1, "S²": 0.76, "highest_filled_level_eV": -3.19, "dipole_D": -2.0, "starts_tried": 8}, {"distance_Å": 0.9, "screening": 0.019, "electrons": "14 σ, 9 π", "spin": 1, "S²": 0.76, "highest_filled_level_eV": -3.02, "dipole_D": -2.14, "starts_tried": 6}, {"distance_Å": 1.0, "screening": 0.00994, "electrons": "14 σ, 9 π", "spin": 1, "S²": 0.76, "highest_filled_level_eV": -3.04, "dipole_D": -2.02, "starts_tried": 6}, {"distance_Å": 1.1, "screening": 0.00396, "electrons": "14 σ, 9 π", "spin": 1, "S²": 0.76, "highest_filled_level_eV": -3.15, "dipole_D": -1.77, "starts_tried": 6}, {"distance_Å": 1.2, "screening": 7.21e-05, "electrons": "14 σ, 9 π", "spin": 1, "S²": 0.76, "highest_filled_level_eV": -3.32, "dipole_D": -1.41, "starts_tried": 6}, {"distance_Å": 1.3, "screening": -0.00241, "electrons": "14 σ, 9 π", "spin": 1, "S²": 0.76, "highest_filled_level_eV": -3.53, "dipole_D": -0.97, "starts_tried": 6}, {"distance_Å": 1.4, "screening": -0.00395, "electrons": "14 σ, 9 π", "spin": 1, "S²": 0.76, "highest_filled_level_eV": -3.76, "dipole_D": -0.46, "starts_tried": 6}]}, "convergence_with_the_basis": [{"distance_Å": 0.2, "r²SCAN_eV": {"double_zeta": 2980.2, "triple_zeta": 2962.7, "quadruple_zeta": 2962.1}, "triple_over_quadruple_in_%": 0.0}, {"distance_Å": 0.5, "r²SCAN_eV": {"double_zeta": 338.8, "triple_zeta": 335.0, "quadruple_zeta": 334.8}, "triple_over_quadruple_in_%": 0.1}, {"distance_Å": 0.9, "r²SCAN_eV": {"double_zeta": 38.68, "triple_zeta": 38.36, "quadruple_zeta": 38.34}, "triple_over_quadruple_in_%": 0.1}, {"distance_Å": 1.1, "r²SCAN_eV": {"double_zeta": 6.748, "triple_zeta": 6.525, "quadruple_zeta": 6.513}, "triple_over_quadruple_in_%": 0.2}], "against_VASP": {"about": "How close VASP's PAW files can come. These are other runs than those above: r²SCAN without spin and with Fermi smearing of 0.3 eV, for the pair and its atoms, so that both codes treat spin and occupations alike. The values are free energies. VASP had its PBE-made files, a cubic box of 11 Å and the stated cutoff. Its error is against PySCF with all electrons, and includes those of its frozen cores, its overlapping spheres, its cutoff and its box, and that of PySCF's basis. The box's reached 3.5% in tests with Cs, at 3 eV. VASP's error is given as a percentage only where the all-electron repulsion is over 3 eV. A null is a run that didn't converge or finish, as VASP's may not where its spheres overlap far.", "values": [{"distance_Å": 0.6, "all_electrons_eV": 206.3, "VASP_eV": {"F and Si at 400 eV": 151.3, "F_h_GW and Si_sv_GW at 900 eV": 256.9}, "error_in_%": {"F and Si at 400 eV": -26.7, "F_h_GW and Si_sv_GW at 900 eV": 24.5}}, {"distance_Å": 0.7, "all_electrons_eV": 130.9, "VASP_eV": {"F and Si at 400 eV": 88.73, "F_h_GW and Si_sv_GW at 900 eV": 142.7}, "error_in_%": {"F and Si at 400 eV": -32.2, "F_h_GW and Si_sv_GW at 900 eV": 9.0}}, {"distance_Å": 0.8, "all_electrons_eV": 72.76, "VASP_eV": {"F and Si at 400 eV": 50.0, "F_h_GW and Si_sv_GW at 900 eV": 76.71}, "error_in_%": {"F and Si at 400 eV": -31.3, "F_h_GW and Si_sv_GW at 900 eV": 5.4}}, {"distance_Å": 0.9, "all_electrons_eV": 37.47, "VASP_eV": {"F and Si at 400 eV": 26.65, "F_h_GW and Si_sv_GW at 900 eV": 39.13}, "error_in_%": {"F and Si at 400 eV": -28.9, "F_h_GW and Si_sv_GW at 900 eV": 4.4}}, {"distance_Å": 1.0, "all_electrons_eV": 17.16, "VASP_eV": {"F and Si at 400 eV": 12.65, "F_h_GW and Si_sv_GW at 900 eV": 17.8}, "error_in_%": {"F and Si at 400 eV": -26.3, "F_h_GW and Si_sv_GW at 900 eV": 3.8}}, {"distance_Å": 1.1, "all_electrons_eV": 5.644, "VASP_eV": {"F and Si at 400 eV": 4.127, "F_h_GW and Si_sv_GW at 900 eV": 5.923}, "error_in_%": {"F and Si at 400 eV": -26.9, "F_h_GW and Si_sv_GW at 900 eV": 4.9}}, {"distance_Å": 1.2, "all_electrons_eV": -0.77, "VASP_eV": {"F and Si at 400 eV": -1.097, "F_h_GW and Si_sv_GW at 900 eV": -0.629}}, {"distance_Å": 1.3, "all_electrons_eV": -4.234, "VASP_eV": {"F and Si at 400 eV": -4.206, "F_h_GW and Si_sv_GW at 900 eV": -4.156}}, {"distance_Å": 1.4, "all_electrons_eV": -5.992, "VASP_eV": {"F and Si at 400 eV": -5.914, "F_h_GW and Si_sv_GW at 900 eV": -5.949}}, {"distance_Å": 1.5, "all_electrons_eV": -6.767, "VASP_eV": {"F and Si at 400 eV": -6.711, "F_h_GW and Si_sv_GW at 900 eV": -6.745}}, {"distance_Å": 1.6, "all_electrons_eV": -6.977, "VASP_eV": {"F and Si at 400 eV": -6.945, "F_h_GW and Si_sv_GW at 900 eV": -6.968}}, {"distance_Å": 1.8, "all_electrons_eV": -6.584, "VASP_eV": {"F and Si at 400 eV": -6.573, "F_h_GW and Si_sv_GW at 900 eV": -6.583}}]}, "run_times": ["a free atom's levels in PySCF, in r²SCAN and then Hartree–Fock, to choose its frozen core, 2 runs (1 atoms): 2 to 3 s each on 16 vCPUs (AMD EPYC).", "all-electron runs of a free atom in PySCF: a search of its configurations in r²SCAN, and then LDA, PBE0, ωB97M-V, Hartree–Fock, MP2 and CCSD(T), 2 runs (1 atoms): 5 to 12 s each on 16 vCPUs (AMD EPYC).", "all-electron runs of the pair at each distance in PySCF: a search of its configurations in r²SCAN, and then LDA, PBE0, ωB97M-V, Hartree–Fock, MP2 and CCSD(T) (2 atoms): 1,095 s on 16 vCPUs (AMD EPYC).", "a search of the pair's configurations, in all-electron Hartree–Fock in PySCF (2 atoms): 16 s on 16 vCPUs (AMD EPYC).", "all-electron r²SCAN single points without spin in PySCF, of the pair and its atoms (2 atoms): 31 s on 16 vCPUs (AMD EPYC)."]}